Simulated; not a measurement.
{"formula": "Ga5As3Se3", "space_group": "Pmm2", "property": "point defect", "of": {"defect": "As on Se's site", "site": ["Se", "2h", 0.5, 0.3454, 0.2768]}, "method": {"name": "DD-RSH-CAM supercell at one k-point, with the atoms held where r²SCAN+rVV10 left them after a search in PBEsol, and corrected for its size", "program": "VASP 6.6.1, with our DFT code for the band gap and the permittivities, and pydefect 0.10.1 for the correction"}, "notes": ["Only the nearest neighbours are listed, so longer bonds may be left out."], "caution": "Some of these results are doubtful; see the notes after them.", "values": {"host_band_gap_eV": 1.69, "stable_charges": [0, -1], "further_charges_may_be_stable": true, "transition_levels": [{"charges": "0/-1", "above_valence_band_eV": 0.42, "below_conduction_band_eV": 1.28}]}, "structure": {"cell": {"a": 3.932, "b": 11.768, "c": 5.62}, "sites": [["Ga", "1a", 0, 0, 0], ["Ga", "2g", 0, 0.3419, 0.0079], ["Ga", "2h", 0.5, 0.1695, 0.5033], ["As", "1c", 0.5, 0, 0.2541], ["As", "2g", 0, 0.1718, 0.7573], ["Se", "1b", 0, 0.5, 0.7553], ["Se", "2h", 0.5, 0.3454, 0.2768]], "relaxed_in": "r²SCAN+rVV10", "starting_structure": "a calculated one, made by putting other elements into a structure from the Materials Project or the Crystallography Open Database and relaxing it with the learned potential PET-OMat"}, "ground_state": {"method": "r²SCAN+rVV10", "program": "our DFT code", "energy_above_hull_meV_per_atom": 7, "magnetic_order": "none"}, "notes_on_the_results": {"notes": ["Charges from +1 to −1 were calculated, in a supercell of 55 atoms whose images lie 9.7 Å apart. There, at one mean-value k-point, away from Γ, VASP relaxed ten defect structures with PBEsol, and then, with r²SCAN+rVV10, the best at each charge that the defect held. A relaxation stops, often at its first step in the second functional, once it is predicted to gain under 4 meV more in the first or 8 meV in the second, and that gain is counted. One that runs out of steps may have up to 50 meV left. The size correction (after Kumagai and Oba) uses a static permittivity of 11.1 to 12.8 by axis. Of two sites it is on the one that is lowest at a charge of −1, by 0.91 eV in PBEsol. Its other charges were started only there, and on another site its levels may differ.", "VASP then ran DD-RSH-CAM on three of the defect's structures and on the perfect cell, with the atoms held. Those are the states that were stable in r²SCAN or might become so, and the hybrid hasn't tested any other charge. The valence-band top is the perfect cell's highest level, moved by r²SCAN's step from its k-point to the true top, and the gap of 1.7 eV is DD-RSH-CAM's by our DFT code. DD-RSH-CAM's share of exact exchange falls from 100% at short range to 11% at long range, which is the inverse of the crystal's electronic permittivity, and is half way between at 0.4 Å.", "As the Fermi level rises through the gap, the defect's charge goes from 0 to −1. (0/−1) lies 0.42 eV above the valence-band top and 1.28 eV below the conduction-band bottom. No positive state was found to be stable in the gap (but no starting structure put a second hole into the first one's distortion).", "Counting from the valence-band top, the study from r²SCAN+rVV10's energies, in HSE06's gap of 1.5 eV, has (0/−1) at 0.39 eV. That puts (0/−1) 1.08 eV below HSE06's conduction-band bottom. That study's energy at a charge of 0 isn't plain r²SCAN's, whose self-interaction tends to spread a carrier. The trapped hole's energy is taken from its orbital, as calculated in the same structure without that carrier.", "At a charge of −1, it has 3 Ga at 2.40 to 2.43 Å, where Se had 3 Ga at 2.43 to 2.48 Å. At a charge of 0, with one unpaired electron and 72% of the atoms' spin on two Se, it has 3 Ga at 2.42 Å, where Se had 3 Ga at 2.43 to 2.48 Å.", "With self-interaction taken out, the study in r²SCAN traps a hole 0.39 eV from the valence-band top, at a charge of 0. Methods can differ by half an eV or more on such a carrier, even on one structure.", "The remaining notes are on the crystal's structure and ground state.", "At its size, the gap in r²SCAN+rVV10 is typically 20 to 40% too narrow, by our tests, and can be under half the real one."], "on_the_method": {"known_error": "This sort of defect wasn't checked systematically, but donors' levels deeper than 0.1 eV were 0.4 eV from measured ones on average, and anion vacancies' 0.2 eV."}}, "run_times": {"this_property": ["Our DFT code, r²SCAN DFPT permittivity and Born charges with their ground state (11 atoms, 100 k-points, further k-points of its own for the field's response): 2.4 min on 4 vCPUs (AMD EPYC 9R45).", "Our DFT code, RPA@r²SCAN dielectric matrix at one q-point with its ground state (11 atoms, 4 k-points, 1,085 empty bands, 150 eV screening cutoff): 90 s on 16 vCPUs (Intel Xeon).", "Our DFT code, DD-RSH-CAM single point (11 atoms, 64 k-points): 1.7 min on 16 vCPUs (Intel Xeon).", "Our DFT code, DD-RSH-CAM's screened stand-in single point with band energies (11 atoms, 64 k-points, bands at 1 k-point): 4.1 min on 16 vCPUs (Intel Xeon).", "Our DFT code, r²SCAN single point, 2 runs (11 atoms): 19 s (32 k-points) and 36 s (140 k-points) on 4 vCPUs (AMD EPYC).", "Our DFT code, r²SCAN single point with band energies (11 atoms, 100 k-points, bands at 118 k-points): 21 s on 16 vCPUs (AMD EPYC).", "Our DFT code, r²SCAN single point with band energies (11 atoms, 100 k-points, bands at 26 k-points): 25 s on 4 vCPUs (AMD EPYC).", "Our DFT code, HSE06 single point with band energies (11 atoms, 64 k-points, bands at 1 k-point): 3.2 min on 16 vCPUs (Intel Xeon).", "Our DFT code, r²SCAN single point with band energies (11 atoms, 72 k-points, bands at 4 k-points): 24 s on 4 vCPUs (Intel Xeon).", "Our DFT code, r²SCAN DFPT Γ-point phonons, permittivity and Born charges with their ground state (11 atoms, 100 k-points, further k-points of its own for the field's response): 3.0 min on 16 vCPUs (Intel Xeon).", "pydefect, finite-size charge corrections, 15 runs: 1 to 2 s each on 4 vCPUs, summing to 29 s.", "Its runs, timed or not, include those on the perfect crystal, and the semilocal search for the defect's structures."]}}